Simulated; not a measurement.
{"material": "C2/c Cu₆Sn₅(001) on Cmcm YGe(001)", "family": "joints between two conductors", "design": {"substrate": "YGe", "film": "Cu6Sn5", "fit": 1}, "method": "One abrupt interface between two stoichiometric slabs in vacuum, at 0 K, with the film strained to the substrate. Each crystal was relaxed beforehand in r²SCAN+rVV10 in VASP. The learned potential PET-MAD ranked its faces and endings, and with D3 chose the arrangement, and but for a ferromagnet set the film's thinning and inner displacements and each slab's far face, which DFT holds as they are. r²SCAN+rVV10 in our DFT code (PAW, 480 eV, dipole correction) relaxed up to 6 Å on each side of the interface, and the same atoms of each slab alone, for up to three pairs of endings. The values are those of the pair with the highest work of separation less what its two cuts cost in the potential.", "check_against_measurements": {"summary": "The works were compared with published values for 30 pairs. The 6 pairs of solid elements, whose values rest on estimated surface energies, were 0.27 J/m² off (root mean square), but the 24 of a metal on a carbide, nitride or boride, mostly measured as liquid drops and then raised by 28% (the median by which the solid metals' calculated surface energies exceed their liquids' measured surface tensions), were 1.3 J/m² too high on average, and their differences hardly beat predicting none (1.15 against 1.26 J/m²). The work functions of 41 faces, nearly all of elements, were 0.31 eV off, and 0.11 eV too low on average. Works between other compounds, and the distance, are unchecked. About a fifth of the library was added after this comparison: most of its magnets, ordered alloys and semimetals, every crystal of over 24 atoms, and those with Pr, Nd or a noble gas.", "properties": {"work of separation": {"bar": "missed, with an error in a change of 1.18 J/m², against a bar of 0.45 and 1.44 for predicting no change", "least_change_taken_as_resolved": "1.45 J/m²"}, "contact potential": {"bar": "missed, with an error in a change of 0.41 eV, against a bar of 0.30 and 0.82 for predicting no change", "least_change_taken_as_resolved": "0.45 eV"}}}, "known_limit": "Where a line on other endings gives only their values, their warnings weren't printed. Such an ending may have a field, charge in its bands, next to no gap or rearranged atoms, as about half of those in a test of junctions did.", "warnings": ["Nothing tests whether the two crystals would react, or whether this interface could be grown. Other faces, endings or oxygen contents can give very different values."], "caution": "Some of these results are doubtful; see the notes after them.", "substrate": {"formula": "YGe", "space_group": "Cmcm", "lattice_lengths_A": [4.276, 10.685, 3.942], "face": "(001)", "cells_in_the_ending": 1, "outer_planes_before_relaxing": "YGe, YGe at 2.0 Å", "bare_work_function_eV": 3.25}, "film": {"formula": "Cu6Sn5", "space_group": "C2/c", "lattice_lengths_A": [10.944, 7.237, 9.824], "face": "(001)", "cells_in_the_ending": 1, "outer_planes_before_relaxing": "Cu, Sn at 0.3 Å, Cu at 0.9 Å, CuSn at 1.4 Å", "bare_work_function_eV": 4.43}, "fit": "3 cells of Cu₆Sn₅(001) on 5 of YGe(001), with [100] along [010], in 114.2 Å² and 159 atoms; the film is strained by −1.5% and −2.4% in the plane and +2.0% along its normal", "values": {"work_of_separation_J_per_m2": 1.91, "shortest_distance_across_A": 2.29, "contact_potential_eV": 1.18}, "standard_errors": {}, "definitions": {"work_of_separation_J_per_m2": "The energy to part the interface into two relaxed slabs, with the film still strained.", "shortest_distance_across_A": "The shortest distance between an atom of the substrate and one of the film.", "contact_potential_eV": "The film's work function less the substrate's, on the bare faces that join."}, "search": ["the learned potential PET-MAD, with D3's dispersion, relaxed 48 placings of 3 pairs of endings, and has a work of separation of 2.12 J/m² for this one", "YGe ends, before relaxing and in one cell of its face, in YGe, YGe at 2.0 Å", "Cu₆Sn₅ ends, before relaxing and in one cell of its face, in Cu, Sn at 0.3 Å, Cu at 0.9 Å, CuSn at 1.4 Å"], "other_endings": ["in the same DFT with Cu₆Sn₅ ending in Cu, CuSn at 0.9 Å, Sn at 1.3 Å, Cu at 2.1 Å, which ranks 0.09 J/m² behind: contact potential +1.16 eV and work of separation 1.88 J/m²", "in the same DFT with Cu₆Sn₅ ending in CuSn, Sn at 0.6 Å, Cu at 1.3 Å, Sn at 1.7 Å, which ranks 0.32 J/m² behind: contact potential +1.28 eV and work of separation 1.58 J/m²"], "bonding": "shortest distance across 2.29 Å (Cu–Ge, the film's atom first); contacts within 1.17 times their covalent radii and 0.7 Å of both atoms' shortest: Cu–Ge 6.1 per nm² at 2.29–2.59 Å, Sn–Ge 3.5 per nm² at 2.61–2.95 Å, Cu–Y 11.4 per nm² at 2.86–3.50 Å, Sn–Y 5.3 per nm² at 3.14–3.50 Å", "structure": {"cell_A": [[0.0, 10.685, 0.0], [-10.691, 5.343, 0.0], [0.0, 0.0, 40.32]], "symbols": "Y Ge Y Ge Y Ge Y Ge Y Ge Y Ge Y Ge Y Ge Y Ge Y Ge Y Ge Y Ge Y Ge Y Ge Y Ge Y Ge Y Ge Y Ge Y Ge Y Ge Y Ge Y Ge Y Ge Y Ge Y Ge Y Ge Y Ge Y Ge Y Ge Y Ge Sn Cu Sn Cu Sn Cu Cu Sn Cu Sn Cu Sn Cu Sn Cu Sn Cu Cu Sn Cu Sn Cu Sn Cu Sn Cu Sn Cu Cu Sn Cu Sn Cu Sn Cu Sn Cu Sn Cu Cu Sn Cu Sn Cu Sn Cu Sn Cu Sn Cu Cu Sn Cu Sn Cu Sn Cu Sn Cu Sn Cu Cu Sn Cu Sn Cu Sn Cu Sn Cu Sn Cu Cu Sn Cu Sn Cu Sn Cu Sn Cu Sn Cu Cu Sn Cu Sn Cu Sn Cu Sn Cu Sn Cu Cu Sn Cu Sn Cu", "substrate_atoms": 60, "positions_from_the_learned_potential_A": [[-4.27, 12.17, 7.48], [-4.27, 4.72, 7.42], [-6.41, 3.93, 9.43], [-6.41, 11.65, 9.44], [-4.27, 12.2, 11.45], [-4.28, 4.49, 11.46], [-6.38, 3.86, 13.4], [-6.4, 11.59, 13.43], [-4.3, 12.2, 15.51], [-4.27, 4.42, 15.46], [-6.43, 4.09, 17.65], [-6.52, 11.59, 17.53], [-2.14, 6.82, 7.48], [-2.13, 10.06, 7.42], [-4.27, 9.27, 9.43], [-4.28, 6.3, 9.44], [-2.14, 6.86, 11.45], [-2.14, 9.83, 11.46], [-4.3, 9.22, 13.42], [-4.27, 6.25, 13.4], [-2.12, 6.82, 15.36], [-2.16, 9.77, 15.37], [-4.25, 9.21, 17.53], [-4.32, 6.22, 17.2], [-10.69, 6.82, 7.48], [-10.69, 10.06, 7.42], [-2.14, 3.93, 9.43], [-2.14, 11.65, 9.44], [-10.69, 6.86, 11.45], [-10.69, 9.83, 11.46], [-2.15, 3.87, 13.42], [-2.18, 11.59, 13.41], [-0.07, 1.52, 15.36], [-10.69, 9.75, 15.44], [-2.11, 3.92, 17.58], [-2.14, 11.44, 17.37], [-8.55, 12.17, 7.48], [-8.55, 4.72, 7.42], [-10.69, 14.61, 9.43], [-10.69, 11.65, 9.44], [-8.55, 12.2, 11.45], [-8.55, 4.49, 11.46], [-10.69, 14.55, 13.39], [-10.67, 11.59, 13.41], [-8.5, 12.18, 15.4], [-8.49, 4.4, 15.33], [-10.65, 14.47, 17.2], [-10.64, 11.5, 17.32], [-6.41, 6.82, 7.48], [-6.41, 10.06, 7.42], [-8.55, 9.27, 9.43], [-8.55, 6.3, 9.44], [-6.41, 6.86, 11.45], [-6.41, 9.83, 11.46], [-8.54, 9.22, 13.43], [-8.57, 6.25, 13.4], [-6.42, 6.87, 15.34], [-6.41, 9.8, 15.5], [-8.58, 9.24, 17.6], [-8.64, 6.23, 17.12], [-8.59, 6.78, 32.9], [-7.33, 11.02, 32.41], [-6.24, 4.55, 32.46], [-7.4, 8.73, 31.56], [-8.42, 13.16, 31.44], [-7.14, 6.47, 30.61], [-8.51, 10.67, 30.17], [-9.48, 5.27, 30.22], [-7.15, 4.14, 29.74], [-4.91, 2.85, 29.13], [-7.36, 12.51, 28.84], [-6.2, 6.14, 28.04], [-7.36, 10.29, 27.76], [-8.5, 14.46, 27.47], [-7.37, 8.06, 26.69], [-6.25, 12.37, 26.36], [-7.52, 5.74, 25.76], [-9.75, 15.27, 25.29], [-5.2, 4.59, 25.29], [-7.53, 14.11, 24.82], [-9.81, 12.82, 24.17], [-7.38, 11.79, 23.91], [-8.51, 5.36, 23.14], [-7.38, 9.6, 22.82], [-6.2, 13.68, 22.55], [-7.3, 7.33, 21.94], [-8.45, 11.62, 21.34], [-7.16, 4.9, 20.9], [-4.91, 3.9, 20.41], [-9.57, 14.49, 20.17], [-6.97, 13.27, 20.02], [-8.43, 6.74, 19.69], [-8.64, 12.38, 18.48], [-1.47, 6.78, 32.9], [-0.2, 0.34, 32.41], [-9.8, 9.89, 32.46], [-0.28, 8.73, 31.56], [-1.3, 2.48, 31.44], [-0.01, 6.47, 30.61], [-1.39, 10.67, 30.17], [-2.35, 5.27, 30.22], [-0.02, 4.14, 29.74], [-8.47, 8.19, 29.13], [-0.23, 1.83, 28.84], [-9.77, 11.48, 28.04], [-0.23, 10.29, 27.76], [-1.38, 3.78, 27.47], [-0.25, 8.06, 26.69], [-9.82, 7.03, 26.36], [-0.4, 5.74, 25.76], [-2.62, 4.59, 25.29], [-8.76, 9.93, 25.29], [-0.4, 3.43, 24.82], [-2.68, 2.12, 24.23], [-0.27, 1.06, 23.87], [-1.34, 5.42, 23.12], [-0.19, 9.56, 22.73], [-9.83, 8.36, 22.6], [-0.19, 7.29, 21.71], [-1.3, 0.91, 21.25], [-10.38, 10.66, 19.67], [-8.57, 9.2, 20.56], [-2.22, 3.98, 20.71], [-0.03, 2.9, 19.99], [-1.54, 7.2, 19.37], [-0.08, 0.91, 18.6], [-5.03, 12.12, 32.9], [-3.77, 5.68, 32.41], [-2.68, 9.89, 32.46], [-3.84, 3.38, 31.56], [-4.86, 7.82, 31.44], [-3.57, 11.81, 30.61], [-4.95, 5.32, 30.17], [-5.91, 10.61, 30.22], [-3.59, 9.48, 29.74], [-1.35, 8.19, 29.13], [-3.79, 7.17, 28.84], [-2.64, 11.48, 28.04], [-3.79, 4.95, 27.76], [-4.94, 9.12, 27.47], [-3.81, 2.72, 26.69], [-2.69, 7.03, 26.36], [-3.96, 11.08, 25.76], [-6.19, 9.93, 25.29], [-1.64, 9.93, 25.29], [-3.96, 8.77, 24.82], [-6.22, 7.49, 24.28], [-3.76, 6.48, 23.93], [-4.94, 10.72, 23.08], [-3.81, 4.23, 22.91], [-2.58, 8.48, 22.48], [-3.75, 2.02, 21.8], [-4.94, 6.32, 21.56], [-3.77, 10.48, 20.74], [-1.87, 9.84, 19.29], [-6.09, 9.26, 20.16], [-3.77, 8.14, 20.17], [-4.35, 12.44, 19.04], [-3.71, 5.74, 19.37]], "relaxed_positions_A": [[-4.27, 12.17, 7.48], [-4.27, 4.72, 7.42], [-6.41, 3.93, 9.43], [-6.41, 11.65, 9.44], [-4.27, 12.2, 11.45], [-4.28, 4.49, 11.46], [-6.39, 3.91, 13.41], [-6.4, 11.67, 13.42], [-4.32, 12.22, 15.52], [-4.25, 4.47, 15.45], [-6.4, 4.09, 17.68], [-6.51, 11.58, 17.5], [-2.14, 6.82, 7.48], [-2.13, 10.06, 7.42], [-4.27, 9.27, 9.43], [-4.28, 6.3, 9.44], [-2.14, 6.86, 11.45], [-2.14, 9.83, 11.46], [-4.29, 9.27, 13.42], [-4.27, 6.31, 13.4], [-2.12, 6.85, 15.39], [-2.16, 9.82, 15.39], [-4.25, 9.23, 17.55], [-4.33, 6.25, 17.23], [-10.69, 6.82, 7.48], [-10.69, 10.06, 7.42], [-2.14, 3.93, 9.43], [-2.14, 11.65, 9.44], [-10.69, 6.86, 11.45], [-10.69, 9.83, 11.46], [-2.15, 3.91, 13.43], [-2.17, 11.66, 13.41], [-0.06, 1.54, 15.38], [-10.68, 9.78, 15.47], [-2.11, 3.91, 17.57], [-2.16, 11.46, 17.39], [-8.55, 12.17, 7.48], [-8.55, 4.72, 7.42], [-10.69, 14.61, 9.43], [-10.69, 11.65, 9.44], [-8.55, 12.2, 11.45], [-8.55, 4.49, 11.46], [-10.69, 14.6, 13.41], [-10.68, 11.66, 13.42], [-8.5, 12.19, 15.41], [-8.47, 4.44, 15.38], [-10.64, 14.49, 17.23], [-10.62, 11.52, 17.37], [-6.41, 6.82, 7.48], [-6.41, 10.06, 7.42], [-8.55, 9.27, 9.43], [-8.55, 6.3, 9.44], [-6.41, 6.86, 11.45], [-6.41, 9.83, 11.46], [-8.54, 9.27, 13.43], [-8.56, 6.32, 13.4], [-6.41, 6.9, 15.36], [-6.41, 9.82, 15.5], [-8.56, 9.26, 17.62], [-8.63, 6.27, 17.16], [-8.6, 6.77, 32.96], [-7.34, 11.01, 32.47], [-6.25, 4.54, 32.53], [-7.41, 8.72, 31.63], [-8.43, 13.15, 31.5], [-7.15, 6.46, 30.67], [-8.52, 10.66, 30.23], [-9.49, 5.26, 30.28], [-7.16, 4.13, 29.8], [-4.92, 2.84, 29.19], [-7.37, 12.5, 28.9], [-6.21, 6.13, 28.1], [-7.37, 10.28, 27.82], [-8.51, 14.45, 27.53], [-7.38, 8.05, 26.75], [-6.26, 12.36, 26.43], [-7.53, 5.73, 25.82], [-9.76, 15.26, 25.35], [-5.21, 4.58, 25.35], [-7.54, 14.1, 24.88], [-9.84, 12.81, 24.22], [-7.39, 11.78, 23.96], [-8.52, 5.39, 23.22], [-7.41, 9.59, 22.89], [-6.2, 13.67, 22.61], [-7.31, 7.35, 21.96], [-8.48, 11.61, 21.37], [-7.18, 4.92, 20.99], [-4.94, 3.88, 20.47], [-9.58, 14.44, 20.23], [-7.02, 13.3, 20.08], [-8.51, 6.68, 19.74], [-8.59, 12.41, 18.45], [-1.48, 6.77, 32.96], [-0.21, 0.33, 32.47], [-9.81, 9.88, 32.53], [-0.29, 8.72, 31.63], [-1.31, 2.47, 31.5], [-0.02, 6.46, 30.67], [-1.4, 10.66, 30.23], [-2.36, 5.26, 30.28], [-0.03, 4.13, 29.8], [-8.48, 8.18, 29.19], [-0.24, 1.82, 28.9], [-9.78, 11.47, 28.1], [-0.24, 10.28, 27.82], [-1.39, 3.77, 27.53], [-0.26, 8.05, 26.75], [-9.83, 7.02, 26.43], [-0.41, 5.73, 25.82], [-2.63, 4.57, 25.35], [-8.77, 9.92, 25.35], [-0.41, 3.42, 24.88], [-2.69, 2.11, 24.29], [-0.28, 1.04, 23.92], [-1.34, 5.4, 23.17], [-0.19, 9.54, 22.77], [-9.83, 8.35, 22.64], [-0.22, 7.26, 21.73], [-1.3, 0.88, 21.27], [-10.4, 10.68, 19.69], [-8.56, 9.19, 20.58], [-2.24, 3.99, 20.71], [-0.03, 2.89, 20.06], [-1.61, 7.2, 19.33], [-0.11, 1.0, 18.55], [-5.04, 12.11, 32.96], [-3.78, 5.67, 32.47], [-2.68, 9.88, 32.53], [-3.85, 3.37, 31.63], [-4.87, 7.81, 31.5], [-3.58, 11.8, 30.67], [-4.96, 5.31, 30.23], [-5.92, 10.6, 30.28], [-3.6, 9.47, 29.8], [-1.36, 8.18, 29.19], [-3.8, 7.16, 28.9], [-2.65, 11.47, 28.1], [-3.8, 4.94, 27.82], [-4.95, 9.11, 27.53], [-3.82, 2.71, 26.75], [-2.7, 7.02, 26.43], [-3.97, 11.07, 25.82], [-6.2, 9.92, 25.35], [-1.65, 9.92, 25.35], [-3.97, 8.76, 24.88], [-6.25, 7.49, 24.33], [-3.77, 6.46, 23.99], [-4.96, 10.7, 23.14], [-3.81, 4.22, 22.94], [-2.58, 8.42, 22.54], [-3.73, 2.01, 21.85], [-4.96, 6.32, 21.6], [-3.8, 10.49, 20.78], [-1.91, 9.86, 19.28], [-6.1, 9.26, 20.12], [-3.77, 8.16, 20.22], [-4.4, 12.42, 19.05], [-3.78, 5.72, 19.39]], "largest_force_eV_per_A": 0.027}, "notes_on_the_results": {"warnings": ["The interface has rearranged, moving an atom of Cu in Cu₆Sn₅ by 1.9 Å. The work includes that, and another search could end elsewhere."]}, "run_times": ["structure search with the learned potential PET-MAD and D3 (159 atoms): 443 s on 16 vCPUs (AMD EPYC).", "r²SCAN+rVV10 relaxation of a slab in our DFT code, 7 runs (60 to 159 atoms): 41 to 748 s each on 16 vCPUs (AMD EPYC, Intel Xeon).", "r²SCAN+rVV10 single point of a slab in our DFT code, 3 runs (159 atoms): 293 to 332 s each on 60 vCPUs (AMD EPYC).", "r²SCAN+rVV10 single point of a slab in our DFT code, 4 runs (60 to 99 atoms): 83 to 646 s each on 16 vCPUs (AMD EPYC, Intel Xeon)."]}